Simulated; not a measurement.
{"material": "amorphous Hf₄₈La₂₃Al₂₂Ta₇ oxide", "family": "amorphous high-κ oxides", "design": {"base": "Hf", "second": "Ta", "second_percent": 7, "third": "Al", "third_percent": 22, "fourth": "La", "fourth_percent": 23, "nitrogen": 0}, "nominal_atomic_percent": {"Al": 7.83, "Hf": 17.08, "La": 8.19, "O": 64.41, "Ta": 2.49}, "method": "One cell of this glass, which learned potentials quenched from the melt and DFT then relaxed. One cell's values scatter about the glass's. Springs kept the hot anions from pairing. So fast a quench leaves more disorder than a real glass has, and the composition may really crystallise or unmix. VASP then calculated the cells in r²SCAN+rVV10 at one k-point, without spin. A cell counts as relaxed if no force is over 0.15 eV/Å. A learned potential proposes how the ions follow a strain or a field, and directions in which it slides are pinned. That can leave one cell's modulus a fifth too high. The moduli are Voigt's averages, an upper bound. Neighbours are counted within 1.32 times the cation's usual distance to its three nearest anions, and their means are over the cations. The mean bond length averages each kind of bond's median. The formation energy is from the elements' crystals and molecules, whose runs had their own cutoff and k-meshes, with no correction. The electrons' responses are plain r²SCAN's. The spectrum is of independent electrons on a finer mesh, with the empty bands raised by HSE06's shift. Tauc's line is fitted where α is 30,000 to 200,000 per cm, and no gap is given where it ends well below the cells' lowest transitions. The index is at 633 nm, from ε∞ in a finite field, with that spectrum's dispersion.", "check_against_measurements": {"summary": "Against measurements on dense films and bulk glasses of oxides and oxynitrides, this method's mean error, and its root-mean-square error in a change, were: density 1% low and 5% (45 cases); Young's modulus 18% low and 21% (29 cases); index 1% high and 3% (34 cases); dielectric constant κ 3% low and 37% (76 cases); Tauc gap 13% low and 23% (31 cases, and 1 with no value). Over amorphous materials of all sorts, they were 1% high and 2% for 50 bond lengths, and 1% high and 13% for 53 coordination numbers. No formation energy or thermal conductivity was compared.", "properties": {"density": {"bar": "met", "least_change_taken_as_resolved": "12%"}, "Young's modulus": {"bar": "missed, with an error in a change of 21% (23% among films), against a bar of 11% and 64% for predicting no change", "least_change_taken_as_resolved": "26%"}, "refractive index": {"bar": "missed, with an error in a change of 4.1% among films, against a bar of 3.5% and 19% for predicting no change", "least_change_taken_as_resolved": "7%"}, "dielectric constant κ": {"bar": "missed, with an error in a change of 37% (45% among films), against a bar of 15% and 90% for predicting no change", "least_change_taken_as_resolved": "57%"}, "Tauc gap": {"bar": "missed, with an error in a change of 23%, against a bar of 9% and 39% for predicting no change", "least_change_taken_as_resolved": "26%"}, "mean bond length": {"bar": "missed, with an error in a change of 2.7% among films, against a bar of 2% and 22% for predicting no change", "least_change_taken_as_resolved": "4%"}, "mean coordination number": {"bar": "missed, with an error in a change of 13% (15% among films), against a bar of 10% and 69% for predicting no change", "least_change_taken_as_resolved": "17%"}}}, "atoms_in_the_cell": {"Al": 7, "Hf": 17, "La": 8, "O": 64, "Ta": 3}, "density_g_per_cm3": 7.4, "youngs_modulus_gpa": 105.936, "mean_coordination": 5.943, "mean_bond_length_angstrom": 2.145, "formation_energy_ev_per_atom": -3.579, "bulk_modulus_gpa": 79.534, "shear_modulus_gpa": 41.446, "failures": [], "structure_from_the_learned_potential": {"cubic_cell_side_angstrom": 11.021, "positions_angstrom": {"Al": [[4.423, 10.36, 7.6], [1.972, 10.97, 9.35], [5.909, 7.284, 9.42], [10.844, 0.84, 10.79], [0.878, 9.31, 0.857], [8.072, 1.257, 9.864], [8.722, 10.088, 1.032]], "Hf": [[0.967, 3.42, 10.366], [1.84, 9.037, 6.471], [7.697, 6.806, 6.784], [9.695, 4.479, 7.822], [3.835, 4.976, 10.442], [6.559, 1.004, 3.338], [10.877, 6.756, 5.474], [1.03, 3.773, 4.875], [3.631, 9.734, 2.279], [6.542, 3.918, 8.663], [6.406, 3.364, 1.145], [9.621, 3.69, 1.731], [9.107, 10.057, 5.236], [6.32, 1.268, 6.703], [3.234, 2.392, 7.538], [2.631, 7.973, 9.957], [10.706, 1.465, 7.677]], "La": [[9.552, 9.158, 8.424], [8.402, 3.747, 4.86], [3.75, 5.905, 6.899], [5.813, 8.909, 4.942], [8.829, 6.344, 10.828], [5.58, 10.529, 10.533], [3.061, 2.061, 1.652], [1.202, 6.35, 1.933]], "O": [[1.24, 5.64, 4.151], [1.95, 10.519, 5.134], [1.769, 7.085, 6.245], [8.209, 10.495, 10.318], [2.608, 3.801, 6.266], [3.774, 0.156, 9.034], [1.975, 0.146, 2.52], [8.846, 8.332, 1.332], [3.885, 9.076, 6.509], [7.284, 0.025, 5.168], [1.548, 1.41, 10.51], [1.716, 1.046, 7.808], [8.087, 8.911, 3.9], [1.889, 9.206, 8.416], [5.021, 8.851, 1.058], [0.641, 7.78, 10.93], [9.491, 0.002, 7.033], [6.402, 6.97, 0.051], [2.333, 4.249, 0.631], [7.955, 4.548, 0.859], [5.402, 3.633, 10.355], [7.523, 7.485, 8.755], [3.456, 6.804, 0.459], [7.153, 1.898, 8.48], [10.824, 2.307, 0.899], [9.257, 2.739, 6.918], [9.788, 6.583, 7.522], [8.376, 4.537, 9.336], [0.458, 1.863, 5.674], [1.936, 2.436, 3.651], [7.606, 10.911, 2.07], [8.14, 8.732, 6.478], [1.837, 8.602, 2.17], [9.675, 5.815, 2.197], [4.336, 0.872, 6.564], [9.719, 1.759, 9.663], [6.88, 6.775, 2.744], [10.719, 4.785, 0.118], [6.593, 2.352, 4.995], [4.979, 5.049, 1.415], [8.707, 6.378, 4.919], [4.969, 10.638, 3.577], [6.157, 10.468, 7.697], [5.799, 6.875, 6.175], [5.327, 5.69, 8.832], [2.222, 9.857, 10.857], [4.349, 7.824, 3.2], [7.015, 1.765, 0.106], [10.797, 8.835, 6.162], [0.297, 3.483, 8.46], [5.18, 3.157, 7.373], [10.579, 7.741, 3.707], [4.207, 0.245, 1.053], [10.421, 3.547, 3.542], [10.621, 4.761, 5.964], [10.325, 0.024, 3.928], [4.596, 8.451, 9.304], [5.281, 2.322, 2.453], [10.505, 10.455, 0.867], [0.077, 10.812, 9.259], [7.941, 2.728, 2.627], [7.6, 4.761, 6.961], [2.917, 3.486, 9.243], [2.724, 6.185, 9.037]], "Ta": [[1.032, 0.707, 4.122], [8.796, 7.35, 3.071], [5.302, 6.972, 1.698]]}}, "structure_relaxed_by_dft": {"cubic_cell_side_angstrom": 10.981, "positions_angstrom": {"Al": [[4.44, 10.277, 7.613], [1.973, 10.927, 9.316], [5.88, 7.276, 9.386], [10.824, 0.844, 10.763], [0.86, 9.285, 0.869], [8.071, 1.272, 9.835], [8.69, 10.053, 1.044]], "Hf": [[0.961, 3.41, 10.304], [1.852, 9.031, 6.442], [7.66, 6.765, 6.769], [9.656, 4.444, 7.792], [3.818, 4.964, 10.4], [6.509, 1.006, 3.332], [10.854, 6.733, 5.467], [1.027, 3.741, 4.878], [3.601, 9.719, 2.255], [6.507, 3.896, 8.646], [6.388, 3.375, 1.155], [9.59, 3.677, 1.717], [9.091, 10.012, 5.225], [6.329, 1.247, 6.688], [3.25, 2.337, 7.526], [2.594, 7.946, 9.92], [10.677, 1.443, 7.64]], "La": [[9.499, 9.113, 8.405], [8.367, 3.74, 4.835], [3.727, 5.847, 6.853], [5.799, 8.876, 4.915], [8.822, 6.338, 10.772], [5.587, 10.527, 10.512], [3.043, 2.091, 1.641], [1.195, 6.32, 1.941]], "O": [[1.262, 5.604, 4.158], [1.95, 10.454, 5.042], [1.769, 7.077, 6.238], [8.2, 10.47, 10.284], [2.599, 3.752, 6.257], [3.772, 0.188, 9.006], [1.927, 0.149, 2.445], [8.816, 8.296, 1.327], [3.885, 9.028, 6.487], [7.259, 0.023, 5.148], [1.559, 1.413, 10.445], [1.72, 0.992, 7.739], [8.069, 8.895, 3.872], [1.894, 9.193, 8.391], [5.003, 8.838, 1.053], [0.609, 7.769, 10.87], [9.423, 10.981, 7.021], [6.372, 6.952, 0.053], [2.302, 4.258, 0.627], [7.926, 4.56, 0.861], [5.368, 3.605, 10.33], [7.5, 7.466, 8.732], [3.445, 6.8, 0.459], [7.138, 1.895, 8.467], [10.823, 2.306, 0.907], [9.213, 2.704, 6.886], [9.757, 6.553, 7.516], [8.334, 4.51, 9.309], [0.442, 1.827, 5.643], [1.943, 2.421, 3.642], [7.532, 10.861, 2.044], [8.099, 8.678, 6.43], [1.816, 8.559, 2.167], [9.657, 5.789, 2.192], [4.352, 0.827, 6.546], [9.713, 1.786, 9.643], [6.847, 6.745, 2.76], [10.659, 4.764, 0.084], [6.561, 2.348, 4.981], [4.947, 5.034, 1.411], [8.665, 6.354, 4.907], [4.926, 10.614, 3.569], [6.174, 10.416, 7.705], [5.771, 6.828, 6.142], [5.299, 5.676, 8.814], [2.222, 9.825, 10.841], [4.311, 7.813, 3.191], [7.019, 1.785, 0.115], [10.758, 8.818, 6.147], [0.313, 3.448, 8.387], [5.161, 3.144, 7.346], [10.548, 7.71, 3.709], [4.201, 0.28, 1.054], [10.399, 3.516, 3.523], [10.566, 4.737, 5.939], [10.257, 0.022, 3.881], [4.569, 8.45, 9.247], [5.25, 2.345, 2.459], [10.461, 10.431, 0.878], [0.076, 10.773, 9.235], [7.913, 2.72, 2.616], [7.576, 4.723, 6.944], [2.914, 3.472, 9.209], [2.692, 6.162, 9.007]], "Ta": [[1.008, 0.699, 4.065], [8.752, 7.314, 3.07], [5.264, 6.961, 1.692]]}}, "run_times": ["melt and quench on the learned potential PET-MAD-S 1.6 (with VASP's single points, to correct its pressure), 6 runs (98 to 104 atoms): 5,540 to 8,037 s each on 4 vCPUs (AMD EPYC).", "r²SCAN+rVV10 relaxation in VASP, 6 runs (98 to 104 atoms): 423 to 3,026 s each on 16 vCPUs (AMD EPYC, Intel Xeon).", "r²SCAN response to a field in VASP, 4 runs (98 to 104 atoms): 2,565 to 3,444 s each on 16 vCPUs (AMD EPYC).", "r²SCAN+rVV10 force constants in VASP, 4 runs (98 to 104 atoms): 784 to 1,328 s each on 16 vCPUs (AMD EPYC).", "r²SCAN+rVV10 elastic constants in VASP, 5 runs (98 to 104 atoms): 1,528 to 2,928 s each on 16 vCPUs (AMD EPYC, Intel Xeon).", "HSE06 levels in VASP, 4 runs (98 to 104 atoms): 422 to 1,219 s each on 16 vCPUs (AMD EPYC).", "r²SCAN optical spectrum in VASP, 4 runs (98 to 104 atoms): 722 to 1,254 s each on 16 vCPUs (AMD EPYC, Intel Xeon).", "r²SCAN+rVV10 elastic constants in VASP, with no result: 2,025 s on 16 vCPUs (AMD EPYC)."]}